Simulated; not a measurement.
{"title": "On GaF₃(01-12) with one added GaF₃ unit, one Ga atom takes 3 HCOO in exchange for the surface's halide", "sort": "ligand exchange", "process": "A model of a step in thermal atomic layer etching. Materials and reagents are varied systematically, so this pair needn't be a known or workable etch.", "surface": "GaF₃(01-12) with one added GaF₃ unit. The reacting atom is the added Ga. It starts with 6 F as neighbours, of which 1 F is terminal.", "notation": "Each energy is that of its equation's right side less the left, so it's negative where energy is released. What isn't in square brackets is a gas.", "series": [{"series": "On fluorides and fluorinated surfaces, a metal atom takes 3 HCOO in exchange for the surface's halide", "what_changes": "the surface", "here": "GaF₃(01-12) with one added GaF₃ unit"}, {"series": "On surfaces of GaF₃, a metal atom takes 3 HCOO in exchange for the surface's halide", "what_changes": "the face or the site", "here": "GaF₃(01-12) with one added GaF₃ unit"}, {"series": "On GaF₃(01-12) with one added GaF₃ unit, one Ga atom takes 3 of an anionic ligand in exchange for the surface's halide", "what_changes": "the ligand", "here": "HCOO"}, {"series": "On GaF₃(01-12) with one added GaF₃ unit, one Ga atom takes one HCOO after another", "what_changes": "their number", "here": 3}, {"series": "On fluorides and fluorinated surfaces, a metal atom takes as many HCOO as its valence", "what_changes": "the surface", "here": "GaF₃(01-12) with one added GaF₃ unit"}], "method": {"slab": "The slab was cut from the crystal, at r²SCAN+rVV10's lattice, as a stoichiometric and nonpolar one whose ending the learned potential PET-MAD chose. Both its sides were relaxed in r²SCAN+rVV10 before its lowest atoms were held. One formula unit was then put on top, in the lowest place that the potential found, as a model of a rough surface. For this record DFT relaxed all but the 56 held atoms of the slab's 196 (Ga₄₉F₁₄₇), in a periodic cell of 14.21 by 14.21 Å at 86° (2.01 nm²) that is 32.5 Å high.", "dft": "Plane-wave PAW DFT in our DFT code, with a cutoff of 570 eV (around which the plane waves fade out), the Γ point alone, Gaussian smearing of 0.02 eV and a dipole correction. Each gas is one molecule in a box, at the same cutoff. Structures were converged on r²SCAN+rVV10's own forces, to 0.03 eV/Å unless a doubt says otherwise, by our optimiser, in which a learned potential only chooses the next point. Each energy is then a single point with a search for lower electronic states, magnetic ones included. The values in HSE06-D3(BJ), rev-vdW-DF2, RPBE and ωB97M-V are such single points on r²SCAN+rVV10's structures, and not those methods' own minima or saddles. RPBE has no dispersion term, so can put a state that dispersion binds, as it does a large adsorbed molecule, far too high.", "search": "Each changed surface was searched with the potential PET-MAD-S 1.6, learned from r²SCAN without spin, with D3(BJ) added, in 432 to 480 relaxations from random starts, short hot dynamics, ligands placed anew and hops of anions. Only forms in which every ligand is whole and bonded to the reacting atom, and no other metal atom has moved by over 1.6 Å, were counted. Those counts include a deeper search, from new starts and with more moves of anions, for the surface with 2 HCOO on its Ga atom and 2 F fewer, the surface with 3 HCOO on its Ga atom and 3 F fewer and the surface without its Ga atom and 3 F. The vacancy was also searched without the limit on moves, which gained 0.1 eV at most. More starts were then made from these states' forms and their relatives' (with other ligands, or more or fewer, on this slab or a like one), and most were first relaxed and ranked with a second learned potential. Such a start led DFT to the given form of [the surface with 3 HCOO on its Ga atom and 3 F fewer]. This record's counts and times leave out that ranking, and the starts that weren't kept. Molecules' shapes and spins were searched with the learned potential OrbMol-v2. DFT relaxed the lowest one or few of each, and its own lowest is given. A lower form may exist.", "crystal": "The bulk crystal is GaF₃ in the space group R-3c, relaxed in r²SCAN+rVV10, with a 5×5×5 mesh of k-points."}, "known_errors": ["This sort missed our check against the temperatures at which chlorosilanes and TiCl₄ begin to etch fluoride powders, which tests only an order. Over 17 cases, the energy of an atom's whole removal from one flat face in r²SCAN+rVV10 put 28 of 38 like pairs (74%) in the measured order, where the mark was 75% and chance gives 50%. Those cases rest on seven slabs, and no other ligand or sort of surface was tested.", "A search with twice the effort and another seed led DFT to a form of one of the changed surfaces over 0.1 eV lower in 11 of 46 repeated cases (by up to 1.33 eV). Those repeats were made without any deeper search. On halides, slabs with 1.5 to 2.1 times the atoms changed 12 cases' energies by 0.076 eV on average (2.1% of their mean size), and by at most 0.22. VASP, on the same structures and where it found the same total moments, changed 26 cases' energies by 0.035 eV on average (1.3% of their mean size), and by at most 0.18. A finer k-mesh changed 24 cases' energies by 0.007 eV on average (0.2% of their mean size), and by at most 0.08.", "With two or more ligands on the atom, one search alone can miss a far lower form. ", "Molecules and crystals passed our check of the changes between like cases, against measured or tabulated enthalpies, which include the vibrations that these energies lack. r²SCAN+rVV10's mean errors, with their shares of the enthalpies' mean size, were 0.17 eV (5%) for 19 sublimations of halides, 0.10 eV (9%) for 13 gaseous dimers and adducts, 0.31 eV (33%) for 9 gas reactions that each exchange two to four F for Cl (half of it from InF₃ alone) and 0.33 eV (35%) for 4 reactions that form gaseous acetylacetonates. In the first two groups its values mostly lie above the enthalpies. On r²SCAN+rVV10's structures the four shares were 4, 8, 50 and 52% in HSE06-D3(BJ); 11, 10, 39 and 46% in rev-vdW-DF2; 43, 42, 41 and 53% in RPBE; 4, 5, 35 and 24% in ωB97M-V.", "Energies are electronic ones, extrapolated to no smearing, with no zero-point, thermal or entropy terms and no spin–orbit coupling. They hold for this slab and coverage, and the slab's size wasn't varied for this case.", "These are differences between minima. No barrier was calculated, nor any decomposition of the ligands, and each gas is the one written molecule, though some would condense or form larger ones."], "values": [{"quantity": "energy to take up the last ligand from its acid", "definition": "[the surface with 2 HCOO on its Ga atom and 2 F fewer] + HCOOH → [the surface with 3 HCOO on its Ga atom and 3 F fewer] + HF", "eV": {"r²SCAN+rVV10": -0.62, "HSE06-D3(BJ)": -0.52, "rev-vdW-DF2": -0.5, "RPBE": 0.08, "ωB97M-V": -0.63}, "agreement": "The 4 methods with dispersion agree on the sign, and span 0.13 eV, or 21% of r²SCAN+rVV10's value. RPBE, without dispersion, has the opposite sign to r²SCAN+rVV10."}, {"quantity": "energy for the atom to leave with its ligands", "definition": "[the surface with 3 HCOO on its Ga atom and 3 F fewer] → [the surface without its Ga atom and 3 F] + Ga(HCOO)₃", "eV": {"r²SCAN+rVV10": 4.15, "HSE06-D3(BJ)": 3.67, "rev-vdW-DF2": 3.27, "RPBE": 1.15, "ωB97M-V": 4.12}, "agreement": "The 4 methods with dispersion agree on the sign, and span 0.88 eV, or 21% of r²SCAN+rVV10's value. RPBE, without dispersion, has the same sign as r²SCAN+rVV10."}, {"quantity": "energy for the atom to leave as its plain halide", "definition": "[the starting surface] → [the surface without its Ga atom and 3 F] + GaF₃", "eV": {"r²SCAN+rVV10": 3.0, "HSE06-D3(BJ)": 2.49, "rev-vdW-DF2": 2.16, "RPBE": 0.95, "ωB97M-V": 2.8}, "agreement": "The 4 methods with dispersion agree on the sign, and span 0.84 eV, or 28% of r²SCAN+rVV10's value. RPBE, without dispersion, has the same sign as r²SCAN+rVV10."}, {"quantity": "energy of the whole removal from this site", "definition": "[the starting surface] + 3 HCOOH → [the surface without its Ga atom and 3 F] + Ga(HCOO)₃ + 3 HF", "eV": {"r²SCAN+rVV10": 2.27, "HSE06-D3(BJ)": 1.9, "rev-vdW-DF2": 1.63, "RPBE": 0.85, "ωB97M-V": 2.15}, "agreement": "The 4 methods with dispersion agree on the sign, and span 0.64 eV, or 28% of r²SCAN+rVV10's value. RPBE, without dispersion, has the same sign as r²SCAN+rVV10."}, {"quantity": "energy of the whole removal from the bulk crystal", "definition": "[one Ga atom's share of the bulk crystal] + 3 HCOOH → Ga(HCOO)₃ + 3 HF", "eV": {"r²SCAN+rVV10": 2.2, "HSE06-D3(BJ)": 1.94, "rev-vdW-DF2": 1.69, "RPBE": 1.04, "ωB97M-V": 2.1}, "agreement": "The 4 methods with dispersion agree on the sign, and span 0.51 eV, or 23% of r²SCAN+rVV10's value. RPBE, without dispersion, has the same sign as r²SCAN+rVV10."}], "notes": ["In the search for the surface with 2 HCOO on its Ga atom and 2 F fewer, the learned potential met a form 0.39 eV below its own lowest, in which a ligand broke up or bonded to another atom than a metal's, and which DFT didn't calculate. That form was passed over, so the state may be metastable.", "In the search for the surface with 3 HCOO on its Ga atom and 3 F fewer, the learned potential met a form 0.12 eV below the given one, in which a ligand broke up or bonded to another atom than a metal's, and which DFT didn't calculate. That form was passed over, so the state may be metastable."], "states": {"about": "All of these are r²SCAN+rVV10's, unless a key names another method. An atom's number is its place in the cell, and a bonded neighbour is any atom within about 1.3 times the sum of the covalent radii. A slab's gap and edges are those of the whole thin slab at its k-points, surface states and underside included, so they aren't the material's own. Where a molecule has no bound empty level, its LUMO is a state of its box. The dipole is the whole cell's, and is positive where its positive end is on top. Numbers differ from state to state. Positions are those of the reacting atom, its ligands and their bonded neighbours, or of the atoms around a vacancy, with the vacuum along +z.", "each": [{"state": "the starting surface", "formula": "Ga₄₉F₁₄₇", "bonded_neighbours_Å": {"Ga193": "F195 1.72, F194 1.91, F196 1.93, F177 1.97, F184 1.98, F172 2.29"}, "bonds_that_tie_it_to_the_surface_Å": {"Ga193": [1.91, 1.93, 1.97, 1.98, 2.29]}, "bader_charges_e": {"Ga193": 2.18}, "gap_eV": {"r²SCAN+rVV10": 4.47, "HSE06-D3(BJ)": 6.02}, "band_edges_from_the_vacuum_eV": {"r²SCAN+rVV10": {"highest_filled": -10.18, "lowest_empty": -5.71}, "HSE06-D3(BJ)": {"highest_filled": -11.37, "lowest_empty": -5.35}}, "dipole_e_Å": 0.08, "positions_Å": "F172 0.56 9.53 14.96; F177 -1.67 8.30 16.71; F184 1.10 10.98 16.79; Ga193 -0.15 9.48 17.13; F194 -1.40 10.79 16.54; F195 -0.20 9.50 18.85; F196 1.08 8.05 16.71"}, {"state": "the surface with 2 HCOO on its Ga atom and 2 F fewer", "formula": "Ga₄₉C₂H₂O₄F₁₄₅", "other_starts_relaxed_by_dft_lie_higher_by_eV": [0.39, 0.39, 0.5], "bonded_neighbours_Å": {"Ga192": "F194 1.73, F183 1.93, F193 1.96, O197 1.89, O201 1.92"}, "bonds_that_tie_it_to_the_surface_Å": {"Ga192": [1.93, 1.96]}, "ligands'_bonds_to_metal_atoms_Å": ["HCOO: O195–Ga44 1.89, O197–Ga192 1.89", "HCOO: O199–Ga15 1.90, O201–Ga192 1.92"], "rise_from_its_starting_place_Å": 0.56, "bader_charges_e": {"Ga192": 2.15, "O195": -1.26, "O197": -1.26, "O199": -1.23, "O201": -1.27, "sum over the ligands": -1.26}, "gap_eV": {"r²SCAN+rVV10": 4.23, "HSE06-D3(BJ)": 5.5}, "dipole_e_Å": 0.73}, {"state": "the surface with 3 HCOO on its Ga atom and 3 F fewer", "formula": "Ga₄₉C₃H₃O₆F₁₄₄", "other_starts_relaxed_by_dft_lie_higher_by_eV": [0.59, 0.62, 0.68, 0.73], "bonded_neighbours_Å": {"Ga191": "F193 1.74, F192 1.91, O196 1.88, O200 1.91, O202 2.13"}, "bonds_that_tie_it_to_the_surface_Å": {"Ga191": [1.91]}, "ligands'_bonds_to_metal_atoms_Å": ["HCOO: O194–Ga44 1.90, O196–Ga191 1.88", "HCOO: O198–Ga15 1.91, O200–Ga191 1.91", "HCOO: O202–Ga48 1.95, O202–Ga191 2.13, O204–Ga47 2.00"], "rise_from_its_starting_place_Å": 0.47, "bader_charges_e": {"Ga191": 2.13, "O194": -1.25, "O196": -1.25, "O198": -1.24, "O200": -1.27, "O202": -1.26, "O204": -1.23, "sum over the ligands": -1.89}, "gap_eV": {"r²SCAN+rVV10": 4.5, "HSE06-D3(BJ)": 5.8}, "band_edges_from_the_vacuum_eV": {"r²SCAN+rVV10": {"highest_filled": -9.15, "lowest_empty": -4.65}, "HSE06-D3(BJ)": {"highest_filled": -10.06, "lowest_empty": -4.26}}, "dipole_e_Å": 1.23, "positions_Å": "Ga15 -2.33 7.74 15.01; Ga44 1.24 7.73 14.91; Ga47 1.71 14.79 14.87; Ga48 1.51 11.36 14.79; Ga191 0.17 10.33 17.60; F192 -1.28 11.02 16.55; F193 -0.05 11.30 19.04; O194 1.80 7.49 16.71; C195 2.14 8.21 17.67; O196 1.75 9.39 17.94; H197 2.83 7.77 18.39; O198 -2.86 8.19 16.79; C199 -2.14 8.61 17.74; O200 -0.90 8.75 17.70; H201 -2.68 8.85 18.67; O202 1.22 11.92 16.64; C203 1.61 13.00 17.24; O204 2.03 14.02 16.69; H205 1.55 12.96 18.33"}, {"state": "HCOOH", "formula": "CH₂O₂", "bonded_neighbours_Å": {"H1": "O2 0.97"}, "bader_charges_e": {"H1": 0.59, "O4": -1.21}}, {"state": "HF", "formula": "HF", "bonded_neighbours_Å": {"H1": "F2 0.92"}, "bader_charges_e": {"H1": 0.72, "F2": -0.72}}, {"state": "the surface without its Ga atom and 3 F", "formula": "Ga₄₈F₁₄₄", "other_starts_relaxed_by_dft_lie_higher_by_eV": [0.28, 0.46], "bonded_neighbours_Å": {"F172": "Ga44 1.84, Ga48 1.94", "F184": "Ga48 1.74", "F177": "Ga15 1.74", "Ga44": "F173 1.83, F96 1.84, F172 1.84, F171 1.85, F175 1.85", "Ga29": "F78 1.83, F135 1.84, F116 1.84, F77 1.85, F97 1.85"}, "gap_eV": {"r²SCAN+rVV10": 4.49, "HSE06-D3(BJ)": 6.03}, "dipole_e_Å": 0.01, "positions_Å": "Ga29 -2.14 11.32 14.68; Ga44 1.17 7.77 14.68; F172 1.01 9.45 15.44; F177 -2.69 8.33 16.70; F184 1.10 11.87 16.70"}, {"state": "Ga(HCOO)₃", "formula": "GaC₃H₃O₆", "bonded_neighbours_Å": {"Ga1": "O8 2.01, O6 2.01, O12 2.01, O10 2.01, O4 2.01, O2 2.01, C7 2.33, C11 2.33, C3 2.33"}, "bader_charges_e": {"Ga1": 1.97, "O2": -1.22, "O4": -1.22, "O6": -1.22, "O8": -1.22, "O10": -1.22, "O12": -1.22}, "homo_lumo_gap_eV": {"r²SCAN+rVV10": 6.27, "HSE06-D3(BJ)": 7.65}, "positions_Å": "Ga1 7.76 9.07 8.92; O2 6.65 8.70 10.56; C3 6.98 9.84 10.98; O4 7.74 10.56 10.27; H5 6.62 10.21 11.95; O6 7.95 7.19 8.23; C7 9.07 7.14 8.82; O8 9.47 8.15 9.47; H9 9.68 6.24 8.78; O10 8.43 10.08 7.32; C11 7.23 10.22 6.97; O12 6.31 9.73 7.69; H13 6.98 10.76 6.05"}, {"state": "GaF₃", "formula": "GaF₃", "bonded_neighbours_Å": {"Ga1": "F4 1.72, F2 1.72, F3 1.72"}, "bader_charges_e": {"Ga1": 2.07, "F4": -0.69}}]}, "run_times": ["r²SCAN+rVV10 relaxation in our DFT code, with the learned potential PET-MAD choosing the steps, 16 runs (192 to 205 atoms): 100 to 730 s each on 16 vCPUs (AMD EPYC, AMD EPYC 9755, Intel Xeon).", "r²SCAN+rVV10 single point in our DFT code, with a search for lower electronic states, 16 runs (192 to 205 atoms): 132 to 601 s each on 16 vCPUs (AMD EPYC, AMD EPYC 9755, Intel Xeon, Intel Xeon 6975P-C).", "search for low forms with the learned potential PET-MAD and D3(BJ), 10 runs (192 to 205 atoms): 2,432 to 5,739 s each on 16 vCPUs (AMD EPYC, Intel Xeon).", "rev-vdW-DF2 single point in our DFT code, with a search for lower electronic states, 5 runs (192 to 205 atoms): 103 to 248 s each on 16 vCPUs (AMD EPYC, AMD EPYC 9755, Intel Xeon).", "RPBE single point in our DFT code, with a search for lower electronic states, 5 runs (192 to 205 atoms): 83 to 207 s each on 16 vCPUs (AMD EPYC, AMD EPYC 9755, Intel Xeon).", "HSE06-D3(BJ) single point in our DFT code, with a search for lower electronic states, 3 runs (192 to 196 atoms): 747 to 936 s each on 16 vCPUs (Intel Xeon).", "a run of our DFT code that needed more memory, 3 runs (192 to 196 atoms): 757 to 2,303 s each on 16 vCPUs (AMD EPYC, Intel Xeon).", "ωB97M-V single point in our DFT code, with a search for lower electronic states, 3 runs (192 to 196 atoms): 1,040 to 5,273 s each on 32 vCPUs (AMD EPYC, Intel Xeon).", "HSE06-D3(BJ) single point in our DFT code, with a search for lower electronic states, 2 runs (202 to 205 atoms): 24 to 27 s each on one H100.", "ωB97M-V single point in our DFT code, with a search for lower electronic states, 2 runs (202 to 205 atoms): 72 to 80 s each on one H100.", "search for a molecule's low forms with the learned potential OrbMol-v2, 4 runs (2 to 13 atoms): 11 to 34 s each on 8 vCPUs (AMD EPYC).", "r²SCAN+rVV10 relaxation of a molecule in our DFT code, with the learned potential OrbMol-v2 choosing the steps, 4 runs (2 to 13 atoms): 12 to 56 s each on 16 vCPUs (AMD EPYC).", "r²SCAN+rVV10 single point of a molecule in our DFT code, with a search for lower electronic states, 3 runs (2 to 5 atoms): 29 to 40 s each on 8 vCPUs (AMD EPYC).", "rev-vdW-DF2 single point of a molecule in our DFT code, with a search for lower electronic states, 3 runs (2 to 5 atoms): 18 to 21 s each on 8 vCPUs (AMD EPYC).", "RPBE single point of a molecule in our DFT code, with a search for lower electronic states, 3 runs (2 to 5 atoms): 9 to 13 s each on 8 vCPUs (AMD EPYC).", "HSE06-D3(BJ) single point of a molecule in our DFT code, with a search for lower electronic states, 3 runs (2 to 5 atoms): 19 to 28 s each on 8 vCPUs (AMD EPYC).", "ωB97M-V single point of a molecule in our DFT code, with a search for lower electronic states, 3 runs (2 to 5 atoms): 61 to 72 s each on 8 vCPUs (AMD EPYC).", "r²SCAN+rVV10 single point of a molecule in our DFT code, with a search for lower electronic states (13 atoms): 42 s on 16 vCPUs (AMD EPYC).", "rev-vdW-DF2 single point of a molecule in our DFT code, with a search for lower electronic states (13 atoms): 32 s on 16 vCPUs (AMD EPYC).", "RPBE single point of a molecule in our DFT code, with a search for lower electronic states (13 atoms): 22 s on 16 vCPUs (AMD EPYC).", "HSE06-D3(BJ) single point of a molecule in our DFT code, with a search for lower electronic states (13 atoms): 11 s on one H100.", "ωB97M-V single point of a molecule in our DFT code, with a search for lower electronic states (13 atoms): 21 s on one H100.", "r²SCAN+rVV10 single point of the bulk crystal in our DFT code, with a search for lower electronic states (8 atoms): 5 s on 16 vCPUs (AMD EPYC).", "rev-vdW-DF2 single point of the bulk crystal in our DFT code, with a search for lower electronic states (8 atoms): 5 s on 16 vCPUs (AMD EPYC).", "RPBE single point of the bulk crystal in our DFT code, with a search for lower electronic states (8 atoms): 4 s on 16 vCPUs (AMD EPYC).", "HSE06-D3(BJ) single point of the bulk crystal in our DFT code, with a search for lower electronic states (8 atoms): 56 s on 16 vCPUs (AMD EPYC).", "ωB97M-V single point of the bulk crystal in our DFT code, with a search for lower electronic states (8 atoms): 18 s on one H200."]}